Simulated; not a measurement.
{"formula": "Ag2S2O7", "space_group": "P-1", "property": "band gap", "method": {"name": "HSE06, without phonons or spin–orbit coupling, but for the values that name the coupling", "program": "dft", "known_error": "In our tests on crystals other than halides to which it gave 4 to 6 eV, HSE06 missed 14 measured band gaps by 0.4 eV on average, nearly always too narrow, and 28 edges of absorption by as much, either way."}, "notes": ["Coordinates of k are in the reciprocal axes of the conventional cell.", "The remaining notes are on the crystal's structure and ground state.", "A crystal with this formula and space group has been made, but this one began from another, predicted structure, and needn't have the same arrangement of atoms."], "values": {"band_gap_eV": 4.2, "gap_type": "indirect", "valence_top_at": "zone-boundary point k = (0.5, 0.5, 0)", "conduction_bottom_at": "Γ", "least_direct_gap_eV": 4.55, "least_direct_gap_at": "Γ", "band_gap_with_spin_orbit_eV": 4.16}, "structure": {"cell": {"a": 6.909, "b": 6.994, "c": 6.954, "alpha": 83.54, "beta": 61.82, "gamma": 84.84}, "sites": [["Ag", "2i", 0.1288, 0.1788, 0.2358], ["Ag", "2i", 0.2657, 0.3603, 0.6991], ["S", "2i", 0.2355, 0.6666, 0.2477], ["S", "2i", 0.3606, 0.8484, 0.8064], ["O", "2i", 0.1061, 0.5267, 0.222], ["O", "2i", 0.1028, 0.8354, 0.3484], ["O", "2i", 0.2119, 0.7239, 0.7922], ["O", "2i", 0.2635, 0.0359, 0.8821], ["O", "2i", 0.3766, 0.5826, 0.3388], ["O", "2i", 0.418, 0.7402, 0.0024], ["O", "2i", 0.4191, 0.1485, 0.3744]], "relaxed_in": "r²SCAN", "starting_structure": "a calculated one from the Alexandria database"}, "ground_state": {"method": "r²SCAN", "program": "dft", "energy_above_hull_meV_per_atom": 0, "band_gap_eV": 2.76, "magnetic_order": "none"}, "notes_on_the_results": {"notes": ["The gap with spin–orbit coupling is HSE06's, less the 0.04 eV that the coupling takes from the gap in r²SCAN on this structure."]}, "run_times": {"this_property": ["HSE06 single point with band energies (22 atoms, 36 k-points, bands at 6 k-points): 27 s on 16 vCPUs (AMD EPYC).", "r²SCAN+SOC single point with band energies (22 atoms, 36 k-points, with a search for the band edges over many further k-points): 76 s on 16 vCPUs (AMD EPYC).", "Together these used 27 vCPU-minutes.", "Of these, the runs added for a study of the band edges with spin–orbit coupling (methods run: r²SCAN+SOC) used 20 vCPU-minutes.", "A calculation may also rest on runs that weren't added for it."]}}